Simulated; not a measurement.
{"material": "amorphous SiO₂/largely crystalline HfO₂ with an oxide layer of 75% Lu and 25% Ba", "family": "dipole layers between amorphous silica and largely crystalline hafnia", "design": {"dopant": "Lu", "codopant": "Ba", "share": 25}, "added_cations_1e14_per_cm2": {"Ba": 1.81, "Lu": 5.44}, "method": "Learned potentials made this structure. NEP89 quenched the two films, and PET-MAD relaxed them, and then, with every mass set to 25 u, melted the middle of the stack at 5000 K, held it at 3200 K for 4.5 ps, cooled it to 1400 K in 9 ps and then to 100 K, and relaxed it. r²SCAN at 500 eV (PAW, Γ point, dipole correction) then relaxed it for up to 12 steps, towards 0.12 eV/Å. Atoms tagged 0 stayed where the potentials put them, and those tagged 2 moved as one body. The undoped stacks' and crystalline oxides' values were calculated beforehand in the DFT code, with the same PAW files. A threshold shift is the vacuum step of a blank, which is the same stack with a layer of HfO₂, less this stack's.", "check_against_measurements": "This method missed its check: for six elements, differences between mean shifts were 0.32 V off, where 0.25 was allowed and predicting no change gives 0.44. That supports a large change's direction, and not its size. The other quantities are unchecked. No measured shift was compared for Ba. No measured shift was compared for Lu.", "limits": "There is no silicon channel, gate metal or fixed charge, and the layer was put at the interface by hand. The potentials have no explicit long-range electrostatics. PET-MAD's energies favour large dipoles more than r²SCAN's do, so it probably exaggerates differences between layers. The slab's free faces can set its gap. The melt's height is fixed by an assumed volume for each oxide, which the added thickness mostly repeats.", "note": "This is one small glass. Its step scatters from glass to glass by 0.6 to 1.2 V, depending on the layer, so only the mean of many is a prediction. A state's shares are as the DFT code divides it among the atoms, and another division would give other shares.", "zero_of_the_shifts": "The blank only adds HfO₂ to HfO₂, which should shift nothing, yet its vacuum step lies 0.26 ± 0.05 V from that of the stack with no layer, for an unknown cause. So the zero of these shifts is unsure by about that much, and those from the blank were mostly more negative than the measured ones.", "threshold_shift_of_all_cells_V": {"mean": -0.548, "standard_error": 0.073, "cells": 128, "mean_from_the_stack_with_no_layer": -0.284}, "r2SCAN": {"vacuum_step_hafnia_less_silica_eV": -0.787, "slab_gap_eV": 4.258, "highest_filled_state_shares": {"Si": 0.0, "O": 0.95, "Hf": 0.05, "Ba": 0.0, "Lu": 0.0}, "lowest_empty_state_shares": {"Si": 0.0, "O": 0.42, "Hf": 0.54, "Ba": 0.01, "Lu": 0.03}, "threshold_shift_V": -1.126, "largest_force_left_eV_per_angstrom": 0.059, "dopants": {"Ba": {"effective_coordination_number": 5.93, "oxygen_bond_angstrom": 2.794, "share_of_its_oxygens_on_Si": 0.57, "share_of_its_oxygens_on_Hf": 0.5}, "Lu": {"effective_coordination_number": 5.43, "oxygen_bond_angstrom": 2.218, "share_of_its_oxygens_on_Si": 0.58, "share_of_its_oxygens_on_Hf": 0.5}}, "Si_O_Si_bridges": 41, "oxygens_on_one_Si": 14, "O_O_bonds": 0}, "structure_from_the_learned_potentials": {"cell_angstrom": [10.5, 10.5, 29.0], "elements": "Si Si O O O O Si Si O Si Si Si O O Si O O O O O Si Si Si O Si Si O O Si Si O Si O O O O O Si Si O O O O O O O O O O O Si O Si O O O Si O O O Si O O O O O O O O Si Si O O O O O O O O Hf Hf O Hf Hf O O Hf O O Hf Hf O O O Hf O O O O O O O Hf O O Hf Hf Hf Hf O O Hf Hf O O O Hf Hf O O O O O O Hf O O Hf Hf O O O O Hf O O Hf O O O Hf O Hf O O Ba O Lu Lu O Lu O O O O O O Lu Lu O Lu Ba O", "tags": "0101000101110111110101010110000011101111000110111011010110100001100110101222221122222221122112121212111111122221122122211121221212122111112211111111111111111111111", "positions_angstrom": [[0.085, 1.847, 6.231], [1.104, 8.271, 9.312], [5.733, 1.923, 8.894], [1.722, 3.986, 11.234], [9.48, 2.924, 5.6], [9.494, 8.159, 6.171], [8.336, 3.964, 6.227], [2.466, 0.014, 11.179], [6.788, 7.422, 5.941], [2.827, 2.84, 11.034], [6.818, 2.024, 10.1], [6.604, 5.013, 14.273], [6.843, 3.628, 5.652], [6.203, 3.502, 14.646], [5.995, 7.823, 10.724], [2.038, 1.456, 10.587], [8.328, 5.694, 10.339], [1.372, 1.781, 14.879], [8.656, 5.58, 6.122], [8.249, 9.196, 15.478], [0.212, 9.227, 6.522], [0.147, 3.746, 11.474], [4.4, 2.756, 8.498], [0.003, 2.406, 12.453], [8.275, 7.118, 6.603], [8.661, 7.166, 9.725], [1.724, 9.232, 10.457], [4.267, 8.167, 5.16], [3.259, 9.254, 5.91], [3.869, 7.798, 8.278], [1.657, 8.867, 5.799], [5.261, 3.991, 5.913], [9.881, 3.258, 14.897], [6.785, 3.562, 10.759], [3.733, 2.645, 12.321], [4.216, 2.88, 5.288], [5.888, 6.211, 11.042], [5.365, 10.477, 11.987], [7.078, 5.094, 11.188], [3.696, 3.367, 9.774], [1.594, 2.156, 5.682], [10.28, 0.24, 6.035], [2.362, 7.375, 8.706], [4.913, 8.047, 9.527], [0.489, 9.456, 15.527], [8.092, 7.309, 8.223], [8.27, 1.702, 9.44], [4.076, 10.478, 10.996], [6.49, 0.92, 11.249], [3.715, 9.208, 7.48], [10.464, 2.018, 14.021], [9.984, 8.363, 13.555], [5.203, 6.975, 5.839], [7.417, 5.168, 12.82], [8.313, 3.641, 7.807], [7.595, 8.149, 10.481], [9.56, 9.544, 14.67], [0.012, 2.103, 7.832], [10.272, 7.457, 9.874], [4.516, 6.73, 7.278], [3.172, 1.799, 5.959], [5.078, 5.465, 5.213], [3.427, 1.845, 7.57], [10.151, 5.023, 12.3], [9.976, 3.495, 10.0], [3.462, 0.288, 5.402], [4.916, 3.97, 7.525], [5.202, 0.405, 13.535], [5.712, 8.835, 11.986], [9.313, 2.744, 8.701], [3.731, 5.818, 14.825], [0.502, 9.185, 8.14], [4.622, 4.151, 18.289], [4.244, 4.179, 22.028], [1.767, 2.423, 23.785], [4.576, 5.928, 23.839], [9.826, 2.421, 23.84], [1.767, 5.926, 23.786], [5.33, 7.826, 18.131], [9.362, 4.106, 19.563], [3.133, 9.425, 22.312], [7.016, 9.427, 23.784], [5.721, 7.674, 23.414], [0.47, 4.171, 23.415], [4.244, 0.676, 22.028], [1.716, 7.676, 21.827], [0.469, 7.672, 23.414], [0.355, 9.376, 19.893], [9.55, 0.642, 14.19], [0.472, 0.672, 23.415], [8.384, 9.424, 22.312], [2.95, 2.366, 20.083], [5.713, 9.394, 20.125], [9.496, 0.673, 22.027], [4.07, 2.134, 18.172], [6.966, 7.672, 21.827], [2.101, 2.83, 17.727], [1.767, 9.424, 23.785], [2.743, 7.87, 18.387], [7.018, 5.927, 23.787], [8.101, 2.589, 20.194], [2.874, 9.558, 20.303], [6.369, 4.159, 19.74], [0.353, 5.561, 19.896], [8.121, 0.466, 18.156], [1.259, 7.432, 19.758], [1.84, 4.1, 19.438], [3.132, 5.928, 22.313], [5.719, 0.674, 23.415], [4.575, 9.424, 23.839], [7.014, 2.424, 23.784], [4.192, 9.39, 18.825], [1.929, 0.471, 16.377], [9.827, 5.922, 23.837], [1.716, 4.175, 21.829], [8.046, 7.784, 18.09], [8.383, 2.422, 22.313], [8.383, 5.923, 22.312], [4.573, 2.428, 23.84], [8.22, 9.368, 20.163], [0.361, 2.671, 19.847], [7.623, 4.346, 18.2], [9.494, 4.17, 22.028], [10.072, 4.238, 17.675], [3.133, 2.427, 22.312], [6.966, 0.674, 21.828], [2.11, 5.418, 17.705], [5.718, 4.176, 23.416], [9.397, 9.399, 18.432], [6.964, 4.176, 21.829], [0.104, 7.628, 17.969], [1.716, 0.677, 21.828], [9.494, 7.674, 22.025], [6.833, 7.643, 19.691], [2.644, 6.864, 14.196], [2.897, 5.903, 20.123], [6.832, 0.621, 19.664], [5.616, 2.283, 19.657], [4.245, 7.676, 22.026], [9.826, 9.422, 23.839], [1.377, 0.736, 19.695], [8.158, 5.785, 20.21], [4.075, 6.131, 18.337], [5.369, 0.406, 18.073], [2.872, 9.289, 15.758], [8.02, 2.33, 16.388], [3.153, 4.314, 14.935], [8.985, 6.084, 17.11], [1.19, 3.995, 16.136], [3.976, 6.523, 16.287], [9.451, 6.178, 13.783], [3.801, 1.575, 16.17], [5.565, 6.012, 19.831], [0.116, 6.083, 15.584], [2.138, 10.34, 12.736], [5.238, 5.92, 14.147], [7.751, 5.714, 15.237], [1.74, 7.352, 16.525], [1.712, 8.727, 13.833], [2.83, 0.386, 18.258], [4.356, 2.385, 14.248], [5.695, 8.879, 15.394], [0.368, 0.375, 17.81]]}, "structure_after_r2SCAN": {"cell_angstrom": [10.5, 10.5, 29.0], "elements": "Si Si O O O O Si Si O Si Si Si O O Si O O O O O Si Si Si O Si Si O O Si Si O Si O O O O O Si Si O O O O O O O O O O O Si O Si O O O Si O O O Si O O O O O O O O Si Si O O O O O O O O Hf Hf O Hf Hf O O Hf O O Hf Hf O O O Hf O O O O O O O Hf O O Hf Hf Hf Hf O O Hf Hf O O O Hf Hf O O O O O O Hf O O Hf Hf O O O O Hf O O Hf O O O Hf O Hf O O Ba O Lu Lu O Lu O O O O O O Lu Lu O Lu Ba O", "tags": "0101000101110111110101010110000011101111000110111011010110100001100110101222221122222221122112121212111111122221122122211121221212122111112211111111111111111111111", "positions_angstrom": [[0.085, 1.847, 6.231], [1.084, 8.243, 9.306], [5.733, 1.923, 8.894], [1.667, 3.86, 11.317], [9.48, 2.924, 5.6], [9.494, 8.159, 6.171], [8.336, 3.964, 6.227], [2.449, -0.032, 11.175], [6.788, 7.422, 5.941], [2.779, 2.766, 10.953], [6.824, 1.96, 10.083], [6.271, 4.868, 14.135], [6.843, 3.628, 5.652], [5.896, 3.366, 14.545], [5.976, 7.786, 10.694], [2.013, 1.37, 10.497], [8.286, 5.668, 10.346], [0.918, 1.58, 14.688], [8.656, 5.58, 6.122], [7.995, 8.964, 15.242], [0.212, 9.227, 6.522], [0.072, 3.661, 11.433], [4.4, 2.756, 8.498], [-0.223, 2.246, 12.232], [8.275, 7.118, 6.603], [8.643, 7.134, 9.726], [1.665, 9.148, 10.528], [4.267, 8.167, 5.16], [3.259, 9.254, 5.91], [3.869, 7.798, 8.278], [1.657, 8.867, 5.799], [5.261, 3.991, 5.913], [9.392, 3.003, 14.621], [6.757, 3.504, 10.682], [3.779, 2.497, 12.144], [4.216, 2.88, 5.288], [5.828, 6.166, 10.93], [5.35, 10.409, 11.96], [6.99, 5.033, 11.099], [3.601, 3.391, 9.706], [1.594, 2.156, 5.682], [10.28, 0.24, 6.035], [2.362, 7.375, 8.706], [4.907, 8.067, 9.508], [0.184, 9.26, 15.138], [8.092, 7.309, 8.223], [8.292, 1.681, 9.44], [4.051, 10.381, 10.976], [6.484, 0.828, 11.2], [3.715, 9.208, 7.48], [10.061, 1.801, 13.768], [9.667, 8.169, 13.216], [5.203, 6.975, 5.839], [7.2, 5.023, 12.743], [8.313, 3.641, 7.807], [7.577, 8.112, 10.484], [9.24, 9.331, 14.338], [0.012, 2.103, 7.832], [10.259, 7.406, 9.844], [4.516, 6.73, 7.278], [3.172, 1.799, 5.959], [5.078, 5.465, 5.213], [3.427, 1.845, 7.57], [10.042, 4.903, 12.27], [9.99, 3.557, 9.919], [3.462, 0.288, 5.402], [4.916, 3.97, 7.525], [5.175, 0.328, 13.503], [5.69, 8.76, 11.982], [9.313, 2.744, 8.701], [3.346, 5.575, 14.509], [0.502, 9.185, 8.14], [4.216, 3.787, 17.945], [3.707, 3.777, 21.71], [1.231, 2.021, 23.468], [4.04, 5.526, 23.522], [9.29, 2.019, 23.522], [1.231, 5.524, 23.469], [4.858, 7.466, 17.834], [8.867, 3.691, 19.28], [2.597, 9.023, 21.995], [6.48, 9.025, 23.466], [5.185, 7.272, 23.096], [-0.067, 3.769, 23.098], [3.707, 0.274, 21.711], [1.179, 7.274, 21.509], [-0.068, 7.27, 23.096], [-0.174, 9.011, 19.597], [9.176, 0.403, 13.803], [-0.064, 0.27, 23.098], [7.848, 9.022, 21.995], [2.435, 2.023, 19.776], [5.189, 9.017, 19.835], [8.96, 0.271, 21.71], [3.617, 1.79, 17.921], [6.43, 7.27, 21.509], [1.644, 2.471, 17.408], [1.231, 9.022, 23.468], [2.282, 7.487, 18.106], [6.481, 5.525, 23.469], [7.591, 2.183, 19.883], [2.342, 9.14, 19.983], [5.888, 3.798, 19.41], [-0.173, 5.225, 19.578], [7.639, 0.1, 17.858], [0.772, 7.079, 19.448], [1.302, 3.735, 19.09], [2.596, 5.526, 21.995], [5.182, 0.272, 23.097], [4.039, 9.022, 23.522], [6.477, 2.022, 23.467], [3.695, 9.024, 18.524], [1.528, 0.192, 16.102], [9.29, 5.52, 23.52], [1.18, 3.773, 21.512], [7.572, 7.425, 17.79], [7.846, 2.02, 21.996], [7.847, 5.521, 21.995], [4.037, 2.026, 23.523], [7.696, 8.988, 19.845], [-0.145, 2.256, 19.548], [7.199, 3.931, 17.889], [8.957, 3.768, 21.711], [9.709, 3.847, 17.441], [2.597, 2.025, 21.995], [6.429, 0.272, 21.511], [1.668, 5.069, 17.387], [5.182, 3.774, 23.098], [8.908, 9.044, 18.117], [6.427, 3.774, 21.512], [-0.346, 7.308, 17.639], [1.18, 0.275, 21.51], [8.958, 7.272, 21.708], [6.326, 7.283, 19.376], [2.291, 6.646, 13.867], [2.39, 5.492, 19.804], [6.333, 0.246, 19.358], [5.118, 1.914, 19.398], [3.708, 7.274, 21.708], [9.29, 9.02, 23.522], [0.868, 0.365, 19.387], [7.631, 5.373, 19.888], [3.605, 5.751, 18.039], [4.904, 0.039, 17.779], [2.521, 8.989, 15.54], [7.618, 1.959, 16.098], [2.767, 4.069, 14.61], [8.624, 5.741, 16.921], [0.771, 3.689, 15.83], [3.537, 6.212, 15.998], [9.105, 6.053, 13.61], [3.393, 1.27, 15.919], [5.066, 5.642, 19.535], [-0.266, 5.778, 15.361], [2.118, 10.325, 12.737], [4.879, 5.705, 13.874], [7.334, 5.645, 15.11], [1.339, 7.07, 16.211], [1.448, 8.549, 13.485], [2.368, 0.057, 17.996], [4.094, 2.208, 14.135], [5.395, 8.586, 15.263], [-0.086, 0.0, 17.49]]}, "run_times": ["melt and quench of 2 cells with the learned potential PET-MAD, 64 runs (163 atoms): 1,997 to 6,034 s each on 4 vCPUs (AMD EPYC, Intel Xeon).", "r²SCAN relaxation, 128 runs (163 atoms): 150 to 2,032 s each on 16 vCPUs (AMD EPYC, Intel Xeon).", "HSE06 single point, 4 runs (163 atoms): 460 to 1,134 s each on 16 vCPUs (AMD EPYC, Intel Xeon)."]}